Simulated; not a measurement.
{"material": "amorphous Si₅₅Ge₁₉Nb₁₅Ga₁₁ oxide", "nominal_atomic_percent": {"Ga": 3.64, "Ge": 6.29, "Nb": 4.97, "O": 66.89, "Si": 18.21}, "how_its_cells_were_made": "The learned potential PET-MAD-S 1.6 cooled 6 melts of about 98 atoms (starting temperature 3600 to 4300 K) at 80 to 95 K/ps, with its pressure corrected to DFT's, to 45% of their starting temperature, and then to 300 K in a few ps. VASP, in r²SCAN+rVV10 without spin, then relaxed each glass's atoms and volume at 0 K. Springs kept the hot anions from pairing. So fast a quench leaves more disorder than a real glass has, and the composition may really crystallise or unmix.", "cell": "Number 1 of 6. One cell's values scatter about the glass's.", "atoms_in_the_cell": {"Ga": 3, "Ge": 6, "Nb": 5, "O": 65, "Si": 18}, "structure": {"method": "A learned potential's quench, last relaxed in r²SCAN+rVV10 by our DFT code.", "cubic_cell_side_angstrom": 11.466, "positions_angstrom": {"Ga": [[0.57, 3.77, 8.01], [0.6, 6.38, 0.25], [5.24, 10.81, 1.43]], "Ge": [[3.61, 4.77, 4.73], [8.48, 6.6, 4.62], [7.47, 7.6, 10.16], [4.43, 10.63, 9.65], [6.49, 8.45, 5.99], [5.48, 1.88, 9.08]], "Nb": [[10.66, 3.74, 10.92], [8.36, 0.87, 6.62], [0.59, 3.42, 4.89], [1.1, 11.42, 3.76], [4.02, 9.31, 3.91]], "O": [[2.37, 3.53, 4.42], [2.19, 2.4, 0.13], [2.59, 6.94, 9.87], [1.28, 0.79, 2.01], [2.76, 8.28, 4.97], [2.01, 4.72, 8.32], [10.92, 6.6, 8.24], [2.36, 7.85, 7.49], [4.96, 3.88, 5.36], [6.5, 4.69, 7.34], [11.39, 7.7, 10.68], [9.54, 6.57, 3.23], [6.63, 6.82, 8.89], [8.79, 3.98, 10.89], [7.62, 8.98, 7.19], [0.99, 2.41, 6.76], [6.31, 4.85, 11.0], [7.51, 9.31, 9.81], [4.48, 2.08, 10.47], [3.87, 5.59, 3.25], [2.81, 5.78, 5.87], [2.97, 10.81, 3.71], [6.99, 2.7, 9.47], [4.35, 5.68, 8.43], [8.06, 11.26, 5.35], [4.43, 3.32, 1.26], [8.43, 11.24, 8.19], [4.86, 2.6, 7.64], [4.15, 9.02, 9.01], [1.57, 9.45, 9.43], [3.01, 0.12, 9.23], [11.24, 4.64, 6.5], [7.1, 2.35, 6.33], [11.12, 2.22, 0.46], [5.34, 0.98, 2.05], [7.5, 5.14, 4.53], [5.22, 9.48, 5.44], [10.84, 3.08, 9.18], [6.39, 3.16, 3.08], [11.21, 4.6, 3.69], [4.62, 10.35, 11.34], [1.89, 6.29, 1.49], [5.51, 9.72, 2.78], [3.52, 8.1, 2.51], [9.39, 6.53, 6.11], [4.48, 6.29, 0.86], [9.04, 6.87, 10.09], [10.22, 1.24, 6.59], [0.07, 10.13, 3.4], [6.91, 2.55, 0.62], [8.87, 4.07, 2.59], [9.85, 8.97, 8.71], [3.37, 4.5, 10.58], [0.13, 1.87, 4.18], [0.52, 7.07, 5.83], [7.47, 7.99, 4.6], [5.62, 7.02, 6.5], [5.7, 0.14, 8.92], [10.68, 5.31, 1.14], [6.74, 5.54, 2.06], [6.73, 7.38, 0.23], [0.54, 0.24, 8.33], [0.57, 4.91, 10.59], [0.99, 11.43, 5.73], [0.95, 0.14, 10.91]], "Si": [[1.49, 11.07, 9.47], [8.37, 9.65, 8.45], [7.35, 4.44, 3.07], [3.6, 3.12, 11.34], [3.37, 6.57, 2.02], [3.03, 5.44, 9.31], [5.77, 6.06, 7.81], [7.25, 3.53, 10.85], [5.75, 2.47, 1.75], [0.33, 0.88, 6.86], [1.04, 1.33, 0.53], [10.09, 5.15, 2.63], [10.87, 6.26, 6.66], [2.66, 8.32, 8.98], [2.13, 7.26, 6.02], [10.36, 7.58, 9.45], [6.03, 5.99, 0.68], [5.88, 3.39, 6.61]]}}, "density": {"method": "The volume that VASP's r²SCAN+rVV10 gave after the learned potential's quench.", "known_error": "It was 4% from the measured density (root mean square) in 45 oxide glasses and dense films.", "g_per_cm3": 2.92}, "thermal_conductivity": {"method": "Calculated by the harmonic theory of Allen and Feldman, in r²SCAN+rVV10 without spin, by our plane-wave PAW DFT code. That relaxed the cell's atoms again at its volume, to 0.003 eV/Å, and found its force constants by perturbation theory, at 500 eV and Γ. They were interpolated to 4×4×4 wavevectors, with the long-ranged forces of the Born charges. A mode's diffusivity sums its couplings to the others by the heat flux, and we gave that sum's delta function a Gaussian's standard deviation of 1.4 meV, which is four spacings of the lower half of the modes. The modes have Bose–Einstein statistics, and the structure is frozen at every temperature. Anharmonicity, the long free paths of sound waves, any electrons' heat and a film's interfaces are left out.", "known_error": "It usually reads low, and it failed its check on films. For about 55 bulk oxide glasses at room temperature, it gave a median 0.8 of the measured value, and 0.65 to 1.1 for eight in ten. About a quarter of those were measured as diffusivities, which we multiplied by our own heat capacities. For 19 oxide and nitride films the median was 0.8 too, but that range was 0.5 to 1.6, and it predicted the changes between one laboratory's films no better than assuming none. In–Zn and In–Ga–Zn oxides read 0.45 to 0.75, and no oxide of Hf or Zr could be checked. Other temperatures are nearly unchecked, and the cold values can be much lower still, as Si₃N₄'s was at 100 K.", "cautions": ["Some of these results are doubtful; see the notes after them."], "at_300_k_w_per_m_k": 0.62, "along_x_y_and_z_at_300_k_w_per_m_k": [0.607, 0.605, 0.65], "by_temperature_w_per_m_k": {"100 K": 0.362, "150 K": 0.467, "200 K": 0.535, "250 K": 0.583, "300 K": 0.62, "400 K": 0.673, "500 K": 0.707, "600 K": 0.73}, "notes_on_the_results": {"cautions": ["In this cell, some interpolated modes away from Γ are imaginary, and are left out."]}}, "dielectric_response": {"method": "Perturbation theory in r²SCAN+rVV10 by our DFT code, on a shifted 2×2×2 mesh, with the ions' part from the harmonic modes at Γ. One soft mode can dominate that part in a cell.", "known_error": "These weren't themselves checked against measurements. In 356 oxide cells both constants were a median 2% above those of a method in VASP, whose static constant erred by about 25% against measured oxides. That one was 1.6 to 1.8 times too high for five of nine films with much La or Zr, and only 0.4 to 0.6 of the four highest measured constants, those of Nb₂O₅, SrTa₂O₆, LaLuO₃ and a bismuth borate.", "electronic_dielectric_constant": 2.52, "static_dielectric_constant": 5.62, "mean_born_charges_e": {"Ga": 2.75, "Ge": 3.31, "Nb": 4.51, "O": -1.73, "Si": 3.44}}, "run_times": ["r²SCAN+rVV10 relaxation, perturbation theory with a field and Allen–Feldman sums in our DFT code (97 atoms): 482 s on 16 vCPUs (AMD EPYC)."]}